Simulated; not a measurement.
{"formula": "V2Co2Ir2ZnAl", "space_group": "P-4m2", "property": "orbital make-up of the electronic states", "method": {"name": "r²SCAN, with Löwdin's projections of the states", "program": "our DFT code", "known_error": "In our tests on 61 crystals, our DFT code and VASP agreed within 0.05 eV on a centre and 1 point on a share nine times in ten, but another choice of orbitals often changes a share by 10 to 60% of itself, and typically moves a centre by 0.1 eV, or by 0.3 for an early metal's d and 0.7 for a metal's p."}, "notes": ["Our DFT code projects the states on free atoms' orbitals, made orthogonal by Löwdin's method, and our own script averages over energy, so counts and shares are approximate.", "A shell's centre is the mean energy of the middle 80% of its filled states, over all its element's atoms, and its marks are the means around their 10% and 90% points. Its count includes its share of the bonds, so a formally empty shell has one too.", "In our tests against measurement (in arXiv:1505.05245 and arXiv:2007.11150), r²SCAN put the d states of Zn and Cd 1.6 to 3.2 eV too high.", "Energies are from the Fermi level, and states are counted down to −12 eV, or −17 for V 3d, Zn 3d and Al 3p. A shell may have gaps between its marks, so its centre is a mean and needn't be a level. Weight in a distant band can pull a mark far out, and the centre too.", "Densities of states are of both spins, and are converged to about 5%, except beside narrow peaks and in dips. Those at the Fermi level are averaged over about 0.1 eV, so beside a steep edge they take in its tail.", "The rest of the states lies in shells that aren't named, such as most elements' outer s, or in no orbital, as between the atoms. Most metals' empty p shells aren't projected on, so their neighbours' counts and shares take in part of that weight.", "These states are calculated without spin–orbit coupling, which would split Ir 5d.", "The remaining notes are on the crystal's structure and ground state.", "r²SCAN can give a metal moments that are too large, or that the real one lacks, and can choose the wrong order."], "values": {"filled_shells": {"V 3d": {"electrons_per_atom": 3.9, "centre_eV": -2.69, "lower_mark_eV": -5.4, "upper_mark_eV": -0.6}, "Co 3d": {"electrons_per_atom": 7.8, "centre_eV": -2.48, "lower_mark_eV": -4.5, "upper_mark_eV": -1.0}, "Ir 5d": {"electrons_per_atom": 8.1, "centre_eV": -3.79, "lower_mark_eV": -5.9, "upper_mark_eV": -1.7}, "Zn 3d": {"electrons_per_atom": 9.9, "centre_eV": -7.47, "lower_mark_eV": -7.6, "upper_mark_eV": -6.4}, "Al 3p": {"electrons_per_atom": 2.6, "centre_eV": -4.22, "lower_mark_eV": -7.1, "upper_mark_eV": -1.1}}, "states_at_the_fermi_level_per_eV_per_atom": 0.71, "mean_states_per_eV_per_atom_in_ranges_from_the_fermi_level": {"−1.5 to 0 eV": 0.66, "−0.3 to 0 eV": 0.49, "0 to 0.3 eV": 0.46, "0 to 1.5 eV": 1.2}, "shares_at_the_fermi_level_percent": {"V 3d": 51, "Co 3d": 24, "Ir 5d": 12, "Al 3p": 4, "the rest": 8}, "states_at_the_fermi_level_per_eV_per_atom_of_its_element": {"V 3d": 1.46, "Co 3d": 0.69, "Ir 5d": 0.35, "Zn 3d": 0.016, "Al 3p": 0.24}}, "structure": {"cell": {"a": 4.174, "c": 5.912}, "sites": [["V", "1a", 0, 0, 0], ["V", "1c", 0.5, 0.5, 0.5], ["Co", "2g", 0, 0.5, 0.2462], ["Ir", "2g", 0, 0.5, 0.7434], ["Zn", "1b", 0.5, 0.5, 0], ["Al", "1d", 0, 0, 0.5]], "relaxed_in": "r²SCAN", "starting_structure": "a calculated one from the Open Quantum Materials Database"}, "ground_state": {"method": "r²SCAN", "program": "our DFT code", "energy_above_hull_meV_per_atom": 0, "magnetic_order": "antiferromagnetic"}, "notes_on_the_results": {"notes": ["Within 1.5 eV of the Fermi level the density of states, per eV and atom and averaged over about 0.1 eV, is highest (2.55) at +1.25 eV. Within 1.5 eV of the Fermi level it is lowest (0.19) at +0.30 eV."]}, "run_times": {"this_property": ["Our DFT code, r²SCAN single point with density of states (8 atoms, 486 k-points, 2,816-point k-mesh for the density of states, spin-polarised): 92 s on 16 vCPUs (AMD EPYC)."]}}